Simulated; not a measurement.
{"formula": "Y2Ag2Se3S", "space_group": "Cm", "property": "orbital make-up of the electronic states", "method": {"name": "r²SCAN, with Löwdin's projections of the states", "program": "our DFT code", "known_error": "In our tests on 61 crystals, our DFT code and VASP agreed within 0.05 eV on a centre and 1 point on a share nine times in ten, but another choice of orbitals often changes a share by 10 to 60% of itself, and typically moves a centre by 0.1 eV, or by 0.3 for an early metal's d and 0.7 for a metal's p."}, "notes": ["Our DFT code projects the states on free atoms' orbitals, made orthogonal by Löwdin's method, and our own script averages over energy, so counts and shares are approximate.", "A shell's centre is the mean energy of the middle 80% of its filled states, over all its element's atoms, and its marks are the means around their 10% and 90% points. Its count includes its share of the bonds, so a formally empty shell has one too.", "Energies are from the valence-band top, and states are counted down to −12 eV, or −17 for Y 4d, Se 4p and S 3p. A shell may have gaps between its marks, so its centre is a mean and needn't be a level. Weight in a distant band can pull a mark far out, and the centre too.", "The shares of the highest filled and the lowest empty state are means over any states that are degenerate with them. Those within 0.3 eV can differ, since a flatter band nearby can outweigh that state.", "The rest of the states lies in shells that aren't named, such as most elements' outer s, or in no orbital, as between the atoms. At the lowest empty state it is so large that the named shells are a poor description. Most metals' empty p shells aren't projected on, so their neighbours' counts and shares take in part of that weight.", "The d shell of Y is wide enough to take in part of the neighbours' states, so its weight in the filled states can be too high.", "These states are calculated without spin–orbit coupling, which would split Se 4p.", "The remaining notes are on the crystal's structure and ground state.", "r²SCAN puts Cu's and Ag's filled d levels too high, so such a compound's gap is typically 0.6 to 1.1 eV too narrow, and can close."], "structure": {"cell": {"a": 9.388, "b": 9.634, "c": 4.229, "beta": 90.67}, "sites": [["Ag", "4b", 0, 0.249, 0], ["Y", "2a", 0.2373, 0, 0.7561], ["Y", "2a", 0.7524, 0, 0.2], ["Se", "2a", 0.4467, 0, 0.2575], ["Se", "4b", 0.248, 0.2977, 0.7051], ["S", "2a", 0.0462, 0, 0.2429]], "relaxed_in": "r²SCAN", "starting_structure": "a calculated one from the Open Quantum Materials Database"}, "values": {"filled_shells": {"Ag 4d": {"electrons_per_atom": 9.8, "centre_eV": -3.76, "lower_mark_eV": -4.7, "upper_mark_eV": -2.0}, "Y 4d": {"electrons_per_atom": 1.8, "centre_eV": null, "lower_mark_eV": null, "upper_mark_eV": -1.4}, "Se 4p": {"electrons_per_atom": 4.8, "centre_eV": -2.74, "lower_mark_eV": -4.7, "upper_mark_eV": -0.9}, "S 3p": {"electrons_per_atom": 4.8, "centre_eV": -3.15, "lower_mark_eV": -4.8, "upper_mark_eV": -1.1}}, "shares_within_0.3_eV_of_the_valence_band_top_percent": {"Se 4p": 66, "Ag 4d": 19, "S 3p": 11, "Y 4d": 1, "the rest": 3}, "shares_within_0.3_eV_of_the_conduction_band_bottom_percent": {"Y 4d": 56, "Se 4p": 6, "S 3p": 1, "Ag 4d": 1, "the rest": 35}, "shares_of_the_highest_filled_state_percent": {"Se 4p": 69, "Ag 4d": 18, "S 3p": 11, "the rest": 2}, "shares_of_the_lowest_empty_state_percent": {"Y 4d": 44, "Se 4p": 5, "S 3p": 1, "Ag 4d": 1, "the rest": 49}}, "ground_state": {"method": "r²SCAN", "program": "our DFT code", "energy_above_hull_meV_per_atom": 11, "magnetic_order": "none"}, "notes_on_the_results": {"notes": ["Part of Y 4d lies far down, among the s bands, which pull its lower mark down to −11.4 eV, and can pull its centre too, which comes out at −3.77 eV, so neither is given as a value."]}, "run_times": {"this_property": ["Our DFT code, r²SCAN single point with density of states (8 atoms, 96 k-points, 1,053-point k-mesh for the density of states): 32 s on 16 vCPUs (AMD EPYC)."]}}